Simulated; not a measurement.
{"formula": "TlThCl5", "space_group": "Immm", "property": "refractive index and optical absorption", "method": {"name": "r²SCAN+rVV10 by independent particles, moved to HSE06's gap, without excitons, local fields, phonons or spin–orbit coupling", "program": "dft", "known_error": "In our tests on 54 crystals with direct gaps over 1.2 eV, it missed the refractive index measured below the gap by 3% on average, while Abbe numbers were about a quarter too high, and absorption near the edge was often only half the measured."}, "notes": ["If p, d or f levels of Tl form a band edge, spin–orbit coupling mixes them, which can brighten a weak or forbidden transition, though not one that parity forbids, and can shrink the spread between polarisations.", "The onsets share the error of HSE06's gap. In our tests on ten halides of Tl or Pb, HSE06 without spin–orbit coupling missed the measured gap by 0.3 eV on average, either way.", "In our tests on five halides of Tl or Pb, HSE06's gap with the coupling was 0.4 to 1.0 eV narrower than the measured one.", "Coordinates of k are in the reciprocal axes of the conventional cell.", "The remaining notes are on the crystal's structure and ground state.", "Without spin–orbit coupling, the gap in r²SCAN+rVV10 of a halide of Tl or Pb is typically about 10% too narrow.", "With spin–orbit coupling a gap in r²SCAN+rVV10 is usually too narrow, so it needn't be nearer the real one than the gap without."], "caution": "Some of these results are doubtful; see the notes after them.", "structure": {"cell": {"a": 5.532, "b": 8.813, "c": 11.481}, "sites": [["Tl", "2a", 0, 0, 0], ["Th", "2c", 0.5, 0.5, 0], ["Cl", "2d", 0.5, 0, 0.5], ["Cl", "4h", 0, 0.3018, 0.5], ["Cl", "4i", 0, 0, 0.2708]], "relaxed_in": "r²SCAN+rVV10", "starting_structure": "a calculated one from the Alexandria database"}, "values": {"refractive_index_at_long_wavelengths": 1.7, "electronic_permittivity": 2.89, "refractive_index_at_589_nm": 1.73, "refractive_index_at_589_nm_by_polarisation": {"along a": 1.71, "along b": 1.72, "along c": 1.76}, "birefringence_at_long_wavelengths": 0.048, "birefringence_at_589_nm": 0.053, "abbe_number": 29, "onset_of_direct_absorption_at_1_per_μm_eV": 5.2, "onset_above_band_gap_eV": 0.51, "onset_of_direct_absorption_at_10_per_μm_eV": 5.76, "direct_absorption_at_589_nm_per_μm": 0, "efficiency_of_an_ideal_solar_cell_0.5_μm_thick_by_direct_absorption_percent": 0.0}, "ground_state": {"method": "r²SCAN+rVV10", "program": "dft", "energy_above_hull_meV_per_atom": 151, "magnetic_order": "none"}, "notes_on_the_results": {"notes": ["Every transition is moved up by 0.79 eV, which makes the least direct gap 5.11 eV, as in HSE06. The band gap in HSE06 is 4.69 eV, and without phonons nothing is absorbed between the two.", "The transition across r²SCAN+rVV10's least direct gap, at the zone-boundary point k = (0.5, 0.5, 0.5), is weak: its Kane energy 2|p|²/m is 0.16 eV, as a mean over polarisations (0.48 along a, 0.00 along b and 0.00 along c). The first transition at that point whose mean Kane energy is 1 eV or more lies 1.42 eV higher.", "Some polarisation reaches 1 per μm at 5.12 eV, and at 5.24 eV all of them do, a spread of 0.12 eV. By axis, it is first reached at 5.12 eV along a, 5.23 eV along b and 5.24 eV along c.", "Up to 12 eV, the mean ε₂, smoothed by 0.1 eV, has peaks of 4.5 at 6.6 eV, 5.4 at 7.6 eV and 2.3 at 9.2 eV.", "Spin–orbit coupling, which is left out, narrows the least direct gap by 0.18 eV, and may move the onsets by as much."]}, "run_times": {"this_property": ["HSE06 single point with band energies (7 atoms, 32 k-points, bands at 2 k-points): 15 s on 16 vCPUs (Intel Xeon).", "r²SCAN+rVV10 single point with independent-particle optics (7 atoms, 72 k-points, 36-point k-mesh for the optics, 90 bands, k·p interpolation between the k-points): 49 s on 4 vCPUs (Intel Xeon).", "r²SCAN+rVV10 single point with independent-particle optics (7 atoms, 72 k-points, 1 k-point for the optics, 34 empty bands): 39 s on 4 vCPUs (Intel Xeon).", "Together these used 9.9 vCPU-minutes."]}}